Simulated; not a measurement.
{"formula": "Hf2SnP", "space_group": "R3m", "property": "plasma frequency and Fermi velocity", "method": {"name": "r²SCAN", "program": "The DFT code and BoltzTraP2 26.3.1", "known_error": "In our tests on 28 metals, its plasma frequencies missed the measured ones by 13% in the median and were mostly too high, most of all in the magnets Fe and FeSn, at 1.7 and 2.6 times the measured."}, "notes": ["BoltzTraP2 interpolated the bands from 256 irreducible k-points. The sums over the Fermi surface are at 300 K, without spin–orbit coupling. The plasma frequency is Drude's, unscreened. All electrons are taken to have one mean free path λ, which isn't calculated. Correlations that make electrons heavier are left out.", "The remaining notes are on the crystal's structure and ground state.", "r²SCAN puts grey tin, the reference for Sn, about 0.1 eV per atom too far below white tin, the metal (against the real difference in Mehl et al., arXiv:2010.07168). So a metal's formation energy can be about 0.1 eV too high for each Sn atom, as our fit to measured intermetallics also finds, with a wide scatter. That changes its energy above the hull only where elemental Sn is a competing phase."], "values": {"plasma_frequency_eV": 4.47, "rms_fermi_velocity_1e5_m_per_s": 6.67, "resistivity_times_mean_free_path_1e-16_ohm_m2": 17.9, "lowest_plasma_frequency_eV": 3.37, "highest_plasma_frequency_eV": 4.93, "resistivity_times_mean_free_path_along_best_axis_1e-16_ohm_m2": 14.8, "resistivity_times_mean_free_path_along_worst_axis_1e-16_ohm_m2": 30.6}, "structure": {"cell": {"a": 3.573, "c": 22.163}, "sites": [["Hf", "3a", 0, 0, 0], ["Hf", "3a", 0, 0, 0.2008], ["Sn", "3a", 0, 0, 0.4324], ["P", "3a", 0, 0, 0.6009]], "relaxed_in": "r²SCAN", "starting_structure": "a calculated one from the Alexandria database"}, "ground_state": {"method": "r²SCAN", "program": "dft", "energy_above_hull_meV_per_atom": 84, "magnetic_order": "none"}, "notes_on_the_results": {"notes": ["The plasma frequency is 4.93 eV in the ab plane and 3.37 along c, with a root mean square of 4.47. On their own k-mesh, these sums have 0.35 states per eV and atom at the Fermi level.", "The resistivity times λ is 14.8 × 10⁻¹⁶ Ω m² in the ab plane and 30.6 along c, with a harmonic mean of 17.9."]}, "run_times": {"this_property": ["r²SCAN single point with band energies, 3 runs (4 atoms, 578 k-points): from 14 s (bands at 132 k-points) to 25 s (bands at 320 k-points) on 4 vCPUs (AMD EPYC), summing to 57 s.", "BoltzTraP2, band interpolation and Boltzmann transport, 2 runs (4 atoms, 4 bands): 7 s (256 irreducible k-points) and 11 s (132 irreducible k-points) on 4 vCPUs (AMD EPYC).", "Together these used 5.0 vCPU-minutes."]}}